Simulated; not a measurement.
{"material": "amorphous SiO₂/largely crystalline HfO₂ with an oxide layer of 75% Nb and 25% Th", "family": "dipole layers between amorphous silica and largely crystalline hafnia", "design": {"dopant": "Nb", "codopant": "Th", "share": 25}, "added_cations_1e14_per_cm2": {"Nb": 5.44, "Th": 1.81}, "method": "Learned potentials made this structure. NEP89 quenched the two films, and PET-MAD relaxed them, and then, with every mass set to 25 u, melted the middle of the stack at 5000 K, held it at 3200 K for 4.5 ps, cooled it to 1400 K in 9 ps and then to 100 K, and relaxed it. r²SCAN at 500 eV (PAW, Γ point, dipole correction) then relaxed it for up to 12 steps, towards 0.12 eV/Å. Atoms tagged 0 stayed where the potentials put them, and those tagged 2 moved as one body. The undoped stacks' and crystalline oxides' values were calculated beforehand in the DFT code, with the same PAW files. A threshold shift is the vacuum step of a blank, which is the same stack with a layer of HfO₂, less this stack's.", "check_against_measurements": "This method missed its check: for six elements, differences between mean shifts were 0.32 V off, where 0.25 was allowed and predicting no change gives 0.44. That supports a large change's direction, and not its size. The other quantities are unchecked. No measured shift was compared for Nb. No measured shift was compared for Th.", "limits": "There is no silicon channel, gate metal or fixed charge, and the layer was put at the interface by hand. The potentials have no explicit long-range electrostatics. PET-MAD's energies favour large dipoles more than r²SCAN's do, so it probably exaggerates differences between layers. The slab's free faces can set its gap. The melt's height is fixed by an assumed volume for each oxide, which the added thickness mostly repeats.", "note": "This is one small glass. Its step scatters from glass to glass by 0.6 to 1.2 V, depending on the layer, so only the mean of many is a prediction. A state's shares are as the DFT code divides it among the atoms, and another division would give other shares.", "zero_of_the_shifts": "The blank only adds HfO₂ to HfO₂, which should shift nothing, yet its vacuum step lies 0.26 ± 0.05 V from that of the stack with no layer, for an unknown cause. So the zero of these shifts is unsure by about that much, and those from the blank were mostly more negative than the measured ones. This layer's mean shift is negative from the blank and positive from the stack with no layer, so the calculation doesn't show which way it moves a threshold.", "threshold_shift_of_all_cells_V": {"mean": -0.131, "standard_error": 0.058, "cells": 126, "mean_from_the_stack_with_no_layer": 0.15}, "r2SCAN": {"vacuum_step_hafnia_less_silica_eV": -1.349, "slab_gap_eV": 3.181, "highest_filled_state_shares": {"O": 0.96, "Si": 0.02, "Hf": 0.0, "Nb": 0.02, "Th": 0.0}, "lowest_empty_state_shares": {"O": 0.31, "Si": 0.01, "Hf": 0.03, "Nb": 0.66, "Th": 0.0}, "threshold_shift_V": 0.895, "largest_force_left_eV_per_angstrom": 0.08, "dopants": {"Nb": {"effective_coordination_number": 4.4, "oxygen_bond_angstrom": 1.905, "share_of_its_oxygens_on_Si": 0.22, "share_of_its_oxygens_on_Hf": 0.39}, "Th": {"effective_coordination_number": 6.34, "oxygen_bond_angstrom": 2.389, "share_of_its_oxygens_on_Si": 0.08, "share_of_its_oxygens_on_Hf": 0.5}}, "Si_O_Si_bridges": 45, "oxygens_on_one_Si": 6, "O_O_bonds": 0}, "structure_from_the_learned_potentials": {"cell_angstrom": [10.5, 10.5, 30.0], "elements": "O O Si Si Si O O O Si O O Si O O Si O Si O Si Si O O O O O Si O Si O O O O Si O Si Si O O Si O O O O Si O O O O O O Si O O Si O O O O O O Si O Si O Si Si O O O Si Si O O O O O O O Hf O O Hf O Hf O Hf Hf O Hf O Hf Hf O O Hf O O O Hf O O O O O O Hf O O Hf O O Hf O O Hf O Hf O Hf O Hf Hf Hf O Hf O Hf O O O Hf O O O O O O O O O Hf O O Hf O Nb O O Th Nb Th O Nb O O O O Nb O O O O O O O Nb O Nb O O O", "tags": "111000111001100110111010000111100000001000100111101011110011111010111000221111211121221112211211222122211221112111112111122122111212121122111112111111111111111111111111111", "positions_angstrom": [[5.07, 8.868, 10.646], [9.517, 0.735, 10.795], [0.631, 6.294, 11.06], [5.177, 0.056, 6.888], [10.236, 8.836, 7.274], [8.065, 0.122, 8.587], [3.184, 4.183, 12.116], [1.383, 0.244, 10.43], [5.529, 2.157, 11.331], [1.141, 4.42, 7.668], [4.697, 5.555, 5.708], [1.814, 3.448, 11.548], [4.327, 1.764, 12.391], [2.021, 5.082, 5.303], [1.091, 3.98, 6.101], [1.182, 7.479, 12.032], [4.37, 8.357, 12.019], [6.965, 6.523, 6.851], [9.08, 10.067, 9.725], [4.83, 4.404, 9.479], [1.22, 6.372, 9.532], [5.476, 10.496, 8.451], [7.877, 6.82, 9.22], [4.266, 1.364, 6.489], [8.49, 2.088, 6.858], [3.159, 6.142, 5.833], [2.283, 10.496, 5.518], [5.189, 10.361, 10.002], [0.831, 4.739, 11.498], [2.141, 2.712, 10.12], [5.306, 5.231, 10.789], [9.384, 10.019, 6.478], [2.674, 8.983, 6.031], [4.204, 9.258, 6.609], [2.622, 1.268, 6.501], [8.585, 3.684, 6.515], [8.774, 4.814, 7.695], [2.877, 6.382, 7.42], [2.396, 1.185, 9.642], [6.706, 0.15, 6.282], [2.934, 7.616, 5.149], [1.292, 8.655, 6.863], [1.978, 0.519, 16.46], [8.154, 0.487, 7.009], [1.854, 2.555, 5.923], [8.371, 8.959, 10.65], [3.266, 4.753, 9.291], [6.237, 9.85, 16.137], [6.404, 2.977, 12.418], [9.471, 7.399, 7.081], [4.358, 5.336, 12.114], [7.084, 4.106, 5.924], [7.224, 7.179, 11.972], [0.435, 0.755, 11.627], [6.232, 0.754, 10.855], [5.411, 8.474, 13.312], [10.009, 3.853, 5.668], [5.543, 4.683, 8.071], [3.796, 6.855, 11.956], [9.55, 6.53, 11.096], [8.238, 7.355, 10.707], [4.01, 1.226, 15.002], [1.59, 8.807, 12.885], [2.164, 1.002, 8.061], [6.96, 7.876, 13.414], [2.068, 5.464, 8.484], [5.124, 2.881, 9.925], [3.776, 0.587, 10.119], [6.611, 0.769, 14.036], [8.352, 6.4, 7.714], [6.032, 5.204, 6.598], [10.206, 9.215, 8.855], [9.307, 3.285, 23.206], [1.801, 10.145, 22.587], [9.615, 10.24, 19.154], [5.166, 5.315, 13.516], [7.14, 6.776, 14.604], [0.531, 10.046, 12.71], [3.244, 8.546, 23.036], [9.954, 3.221, 19.526], [7.747, 4.376, 21.279], [8.633, 8.343, 19.538], [9.886, 8.629, 24.851], [5.912, 3.776, 21.891], [1.832, 1.55, 24.512], [3.013, 1.509, 22.849], [3.206, 8.535, 19.142], [4.985, 5.747, 21.935], [6.067, 3.131, 17.543], [4.061, 3.327, 23.002], [8.618, 1.366, 23.001], [0.482, 10.437, 20.896], [7.528, 6.588, 19.745], [6.742, 4.701, 23.746], [6.074, 10.386, 21.74], [6.833, 0.749, 19.968], [9.698, 6.979, 22.965], [7.144, 7.692, 24.777], [5.869, 6.565, 23.826], [4.999, 9.375, 20.145], [9.812, 10.12, 22.711], [1.436, 3.501, 22.712], [1.913, 8.597, 24.666], [6.607, 1.896, 22.315], [7.978, 9.052, 13.902], [0.558, 6.872, 24.426], [1.655, 6.761, 22.727], [1.896, 1.602, 21.079], [5.918, 7.349, 20.792], [2.436, 5.06, 20.99], [1.824, 4.976, 24.735], [5.921, 10.402, 18.22], [8.86, 1.499, 15.055], [0.806, 3.034, 15.375], [8.599, 1.648, 19.136], [2.766, 8.157, 21.116], [8.651, 5.189, 22.967], [2.043, 6.741, 19.025], [1.118, 3.43, 20.586], [4.599, 6.849, 19.338], [0.985, 6.795, 20.775], [2.955, 5.122, 23.027], [0.444, 3.334, 24.406], [5.014, 3.777, 20.097], [8.314, 8.488, 23.372], [9.828, 1.368, 24.694], [0.48, 10.258, 17.458], [10.242, 5.178, 21.074], [0.94, 2.206, 12.246], [7.311, 10.282, 23.37], [3.699, 4.991, 19.272], [9.848, 5.159, 24.747], [7.531, 8.925, 21.178], [5.328, 8.337, 22.589], [7.348, 6.801, 22.398], [10.415, 8.459, 20.79], [3.874, 6.712, 24.087], [4.239, 10.469, 23.274], [7.477, 3.411, 18.943], [9.454, 1.384, 21.124], [8.756, 4.897, 19.494], [1.693, 9.985, 19.251], [2.222, 3.558, 18.906], [0.62, 10.218, 24.3], [8.753, 4.288, 14.738], [7.871, 10.306, 15.341], [7.245, 8.919, 18.368], [6.602, 5.308, 16.72], [3.62, 9.467, 15.445], [9.648, 2.91, 15.972], [2.77, 2.696, 16.609], [7.342, 1.344, 17.448], [0.703, 6.719, 17.284], [5.944, 3.228, 15.502], [3.454, 4.193, 15.087], [9.128, 4.496, 17.247], [1.564, 8.416, 17.138], [5.452, 2.109, 13.984], [10.09, 1.706, 17.498], [1.584, 5.306, 16.782], [4.378, 4.424, 17.439], [4.726, 1.708, 17.823], [9.351, 9.715, 16.374], [4.164, 9.43, 17.639], [3.104, 9.294, 12.402], [4.848, 5.352, 15.432], [9.657, 6.895, 16.14], [8.227, 5.676, 15.782], [1.834, 8.589, 14.453], [9.96, 6.679, 18.896], [4.192, 7.005, 15.717]]}, "structure_after_r2SCAN": {"cell_angstrom": [10.5, 10.5, 30.0], "elements": "O O Si Si Si O O O Si O O Si O O Si O Si O Si Si O O O O O Si O Si O O O O Si O Si Si O O Si O O O O Si O O O O O O Si O O Si O O O O O O Si O Si O Si Si O O O Si Si O O O O O O O Hf O O Hf O Hf O Hf Hf O Hf O Hf Hf O O Hf O O O Hf O O O O O O Hf O O Hf O O Hf O O Hf O Hf O Hf O Hf Hf Hf O Hf O Hf O O O Hf O O O O O O O O O Hf O O Hf O Nb O O Th Nb Th O Nb O O O O Nb O O O O O O O Nb O Nb O O O", "tags": "111000111001100110111010000111100000001000100111101011110011111010111000221111211121221112211211222122211221112111112111122122111212121122111112111111111111111111111111111", "positions_angstrom": [[5.003, 8.77, 10.642], [9.474, 0.671, 10.816], [0.585, 6.228, 11.026], [5.177, 0.056, 6.888], [10.236, 8.836, 7.274], [8.065, 0.122, 8.587], [3.123, 4.077, 12.115], [1.34, 0.189, 10.432], [5.463, 2.052, 11.305], [1.141, 4.42, 7.668], [4.697, 5.555, 5.708], [1.758, 3.373, 11.531], [4.216, 1.629, 12.313], [2.021, 5.082, 5.303], [1.091, 3.98, 6.101], [1.116, 7.416, 11.994], [4.304, 8.217, 12.0], [6.965, 6.523, 6.851], [9.051, 10.022, 9.726], [4.817, 4.342, 9.464], [1.209, 6.358, 9.522], [5.476, 10.496, 8.451], [7.836, 6.798, 9.197], [4.266, 1.364, 6.489], [8.49, 2.088, 6.858], [3.159, 6.142, 5.833], [2.283, 10.496, 5.518], [5.145, 10.262, 9.986], [0.795, 4.677, 11.452], [2.12, 2.646, 10.117], [5.286, 5.11, 10.815], [9.384, 10.019, 6.478], [2.674, 8.983, 6.031], [4.204, 9.258, 6.609], [2.622, 1.268, 6.501], [8.585, 3.684, 6.515], [8.774, 4.814, 7.695], [2.877, 6.382, 7.42], [2.364, 1.12, 9.645], [6.706, 0.15, 6.282], [2.934, 7.616, 5.149], [1.292, 8.655, 6.863], [1.861, 0.189, 16.498], [8.154, 0.487, 7.009], [1.854, 2.555, 5.923], [8.342, 8.895, 10.636], [3.253, 4.713, 9.28], [6.036, 9.526, 16.119], [6.305, 2.797, 12.466], [9.471, 7.399, 7.081], [4.285, 5.222, 12.098], [7.084, 4.106, 5.924], [7.171, 7.047, 11.913], [0.393, 0.692, 11.63], [6.177, 0.649, 10.852], [5.337, 8.23, 13.3], [10.009, 3.853, 5.668], [5.543, 4.683, 8.071], [3.706, 6.729, 11.879], [9.507, 6.448, 11.055], [8.205, 7.292, 10.685], [3.817, 0.975, 14.943], [1.508, 8.707, 12.884], [2.164, 1.002, 8.061], [6.882, 7.629, 13.388], [2.068, 5.464, 8.484], [5.096, 2.804, 9.898], [3.724, 0.463, 10.095], [6.412, 0.464, 14.031], [8.352, 6.4, 7.714], [6.032, 5.204, 6.598], [10.206, 9.215, 8.855], [9.084, 2.921, 23.191], [1.578, 9.782, 22.572], [9.424, 9.893, 19.136], [5.039, 5.193, 13.527], [7.083, 6.482, 14.523], [0.505, 9.986, 12.715], [3.021, 8.182, 23.021], [9.745, 2.877, 19.506], [7.522, 4.018, 21.263], [8.431, 7.982, 19.512], [9.663, 8.265, 24.836], [5.692, 3.407, 21.892], [1.609, 1.187, 24.497], [2.79, 1.145, 22.834], [3.02, 8.175, 19.14], [4.771, 5.389, 21.936], [5.918, 2.786, 17.472], [3.838, 2.964, 22.987], [8.396, 1.002, 22.986], [0.267, 10.078, 20.884], [7.324, 6.238, 19.749], [6.52, 4.338, 23.731], [5.871, 10.021, 21.709], [6.638, 0.39, 19.93], [9.475, 6.615, 22.95], [6.922, 7.328, 24.762], [5.646, 6.202, 23.81], [4.791, 9.012, 20.132], [9.589, 9.756, 22.696], [1.214, 3.137, 22.697], [1.69, 8.233, 24.651], [6.386, 1.528, 22.291], [7.882, 8.797, 13.913], [0.335, 6.508, 24.411], [1.432, 6.397, 22.712], [1.685, 1.244, 21.059], [5.704, 6.983, 20.787], [2.218, 4.706, 20.967], [1.602, 4.612, 24.72], [5.723, 10.053, 18.192], [8.688, 1.17, 15.032], [0.656, 2.68, 15.339], [8.413, 1.3, 19.099], [2.553, 7.791, 21.105], [8.429, 4.825, 22.952], [1.834, 6.388, 19.004], [0.912, 3.072, 20.562], [4.385, 6.482, 19.336], [0.771, 6.437, 20.756], [2.732, 4.758, 23.012], [0.221, 2.97, 24.391], [4.772, 3.426, 20.12], [8.092, 8.125, 23.357], [9.605, 1.005, 24.679], [0.324, 9.921, 17.444], [10.022, 4.826, 21.061], [0.888, 2.144, 12.238], [7.088, 9.918, 23.355], [3.49, 4.622, 19.248], [9.625, 4.796, 24.732], [7.32, 8.56, 21.155], [5.106, 7.973, 22.574], [7.125, 6.444, 22.389], [10.199, 8.098, 20.782], [3.651, 6.348, 24.072], [4.017, 10.106, 23.259], [7.264, 3.057, 18.926], [9.253, 1.032, 21.11], [8.534, 4.544, 19.482], [1.494, 9.616, 19.252], [2.025, 3.183, 18.887], [0.397, 9.855, 24.285], [8.627, 3.941, 14.686], [7.698, 10.016, 15.361], [7.048, 8.573, 18.354], [6.438, 5.024, 16.662], [3.504, 9.184, 15.427], [9.492, 2.582, 15.934], [2.605, 2.374, 16.56], [7.183, 0.994, 17.396], [0.525, 6.363, 17.272], [5.789, 2.952, 15.456], [3.314, 3.909, 15.034], [8.917, 4.115, 17.205], [1.337, 8.068, 17.116], [5.292, 1.84, 13.944], [9.923, 1.368, 17.476], [1.428, 4.959, 16.765], [4.225, 4.082, 17.43], [4.57, 1.374, 17.755], [9.16, 9.401, 16.39], [3.973, 9.082, 17.641], [3.067, 9.155, 12.486], [4.672, 5.082, 15.425], [9.48, 6.536, 16.136], [8.069, 5.333, 15.717], [1.676, 8.406, 14.445], [9.755, 6.317, 18.874], [4.013, 6.733, 15.726]]}, "run_times": ["melt and quench of 2 cells with the learned potential PET-MAD, 64 runs (171 atoms): 2,318 to 5,538 s each on 4 vCPUs (AMD EPYC, Intel Xeon).", "r²SCAN relaxation, 128 runs (171 atoms): 137 to 704 s each on 16 vCPUs (AMD EPYC, Intel Xeon).", "HSE06 single point, 4 runs (171 atoms): 494 to 1,164 s each on 16 vCPUs (AMD EPYC, Intel Xeon)."]}